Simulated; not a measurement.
{"film": "hydrogenated amorphous silicon carbonitride (SiCN:H) with 21% H", "gas": "Ar", "method": "Plane-wave PAW DFT in VASP 6.6.1, at Γ, in fixed periodic cells with one neutral molecule or atom of the gas. The learned potential PET-MAD-S 1.6, with D3, proposed the sites and paths, and chose the optimiser's steps. Any structure here was then relaxed on r²SCAN+rVV10's own forces, with a cutoff of 400 eV and VASP's standard PAW datasets for most non-metals. Those settings also gave the vibrations, and leave multiple bonds such as N₂'s about 1% too long. Energies are single points at those structures, with more accurate datasets and a cutoff of 600 eV, in r²SCAN+rVV10, rev-vdW-DF2, PBE0-D3(BJ) and r²SCAN. The last lacks long-range dispersion, and any of them may prefer another site or path than the first's. Spin is assumed to be absent. Energies have no zero-point or thermal term, unless they say so.", "cells": "The film is modelled by 5 periodic cells, with no surface, which were chosen from 12 for a low energy and a wide gap. Each was built from chosen groups, with no dangling bond, by Wooten, Winer and Weaire's bond switching on our own rough springs, at a chosen 2.35 g/cm³, so its chemistry is assumed, and a deposited film has more defects. The learned potential PET-MAD-S 1.6 then relaxed each, with or without a brief anneal, and kept whichever of 60 or more local disturbances lowered it, and r²SCAN+rVV10 relaxed it to zero stress. Relaxing them broke a few bonds in four of the five, so their gaps may be those of defects. This case tried 5 of them, with their atoms relaxed again in VASP.", "check_against_measurements": "This case has no verdict of its own. r²SCAN+rVV10's medians, with zero-point energy, were compared with measurements by marks that were set beforehand. Plain, melt-quenched amorphous SiO₂ passes, against silica glass. For He, Ne, H₂, O₂, Ar and N₂ the barriers to diffusion are off by 0.11 eV (14%) on average, and the permeabilities, at 200 to 1,000 °C, by a factor of 5. With Kr too, the permeabilities' activation energies are off by 0.16 eV (19%). Ar's barriers are too high, and O₂'s and N₂'s too low. SiO₂ of ordinary density that was built by bond switching is too open: its permeabilities are about 30 times too high, and their activation energies just miss their mark of 25%. A looser set of four barriers to diffusion, whose real films may differ from these cells, is off by 44%, and misses its mark of 35%. He's in amorphous ZrSiO₄ is within 1%, and water's is too low by under 10% in SiO₂ and by about a quarter in porous SiCOH, but H₂'s in hydrogenated carbon is six times too high. Against membranes that probably have pores or defects, with no mark, the activation energies of He and H₂ in SiC:H are six to eight times too high, and in the most methylated SiCOH, He's is about 20% too high and CO₂'s a third of the measured one. So a deposited film may pass a gas far more easily than these cells do.", "known_errors": "These are of the barrier to permeation in r²SCAN+rVV10, with percentages of the values' mean size. A case's cells scatter by 0.42 eV (37%) on average, as a standard deviation, so a median of five is itself rough. In cells of 22 films, nearly all of light elements, eight k-points or single points in a second code (our DFT code) each moved it by under 0.01 eV (under 1%) on average. Relaxing at the final settings moved it by 0.02 eV (1%), mostly through one cell that fell by a fifth. In the learned potential, eight copies of the cell with one molecule lowered it by 0.04 eV (3%) on average, and by up to 0.12 eV, in the 20 that converged. A harder search from another seed gave the same value, to 0.03 eV, in 24 of 28 cells, a lower one in two, a higher one in one, and no path in one. ", "film_alone": {"atoms_in_a_cell": {"Si": 46, "N": 32, "C": 26, "H": 28}, "density_g_per_cm3": 2.45, "median_gap_at_Γ_eV": {"r²SCAN+rVV10": 1.91, "rev-vdW-DF2": 1.65, "PBE0-D3(BJ)": 3.42, "r²SCAN": 1.92}}, "definitions": "A cell's path is the lowest that was found on which the gas can go on without end, in any one direction, through the periodic film. A window is a narrow place between two voids, and a top is a maximum of the energy along a path. The barrier to permeation is the highest top's energy minus the free gas's, and is negative where the whole path lies below that. The barrier to diffusion is that top's energy minus the cell's lowest site's, for a gas that has come to equilibrium among the sites. The gas has to stay whole, with no new covalent bond, though it may bind to a metal's ion, and H₂O, NH₃, HF and H₂ to any cation. Nothing here includes pinholes, cracks, grain boundaries, pores wider than a cell or transport after a reaction, any of which can carry far more in a real film. The potential searched the windows, dropping any hop in which the gas reacts, and it alone shows that a path joins up. DFT converged those of its tops that could be the highest, and their rivals, and then relaxed to both sides of the highest. A ring is a loop of the film's bonds at that top. The gas is followed in straight lines from the top to the minima on both sides, and may cross the smallest ring well before or after the top, which counts only if that ring is still whole. A larger ring is also named if one was found around the gas at the top. A top's lowest vibration is taken for the one along the path, and is left out. The gas's vibrations are harmonic, with the film held. One whose force constant is negative or under 0.05 eV/Å² is listed as soft, and is raised to that wherever it's used. The film's strain energy is that of its atoms as they stand, with the gas taken away, minus the relaxed film's. Two of the film's atoms count as bonded up to 0.33 Å beyond their covalent radii's sum, but not a metal to a metal, Si or Ge, nor two cations that only share an edge. A bond is listed as broken or made only if their distance also changes by more than 0.5 Å.", "cells_with_a_value": 5, "median_barrier_to_permeation_eV": {"r²SCAN+rVV10": 2.67, "rev-vdW-DF2": 2.79, "PBE0-D3(BJ)": 2.52, "r²SCAN": 2.91}, "methods_with_dispersion_agree_on_that": {"on_the_sign": true, "spread_eV": 0.27, "as_a_percent_of_r²SCAN+rVV10's": 10}, "median_barrier_to_diffusion_eV": {"r²SCAN+rVV10": 2.57, "rev-vdW-DF2": 2.6, "PBE0-D3(BJ)": 2.41, "r²SCAN": 2.54}, "r²SCAN+rVV10's_medians_with_the_gas's_zero-point_energy_eV": {"permeation": 2.7, "diffusion": 2.58}, "rough_permeability": {"about": "By transition-state theory at each cell's highest top alone: (kT/h) × (q_top/q_gas) × exp(−E/kT) × L²/(3V) ÷ RT. E is the barrier to permeation with no zero-point energy, L the path's repeat and V the cell's volume. q_top is the partition function of the gas's vibrations there, less the lowest, and q_gas the free ideal gas's in a unit volume, both from the bottoms of their wells. Every method takes r²SCAN+rVV10's vibrations. For a dilute gas, the flux through a film is this times the difference in pressure, divided by the thickness. It leaves out other paths and tops, tunnelling, the film's own motion and any change in the film on heating. It's therefore uncertain by a power of ten at best, and by many where the barrier is high, the film is cold or the cells differ.", "median_log10_of_mol_per_m_s_Pa": {"25 °C": {"r²SCAN+rVV10": -59.7, "rev-vdW-DF2": -61.9, "PBE0-D3(BJ)": -57.2, "r²SCAN": -63.8}, "200 °C": {"r²SCAN+rVV10": -42.9, "rev-vdW-DF2": -44.3, "PBE0-D3(BJ)": -41.4, "r²SCAN": -45.5}, "400 °C": {"r²SCAN+rVV10": -34.4, "rev-vdW-DF2": -35.4, "PBE0-D3(BJ)": -33.3, "r²SCAN": -36.2}}, "r²SCAN+rVV10's_in_each_cell": {"25 °C": [-59.7, -96.2, -48.1, -87.9, -28.0], "200 °C": [-42.9, -65.9, -35.6, -60.8, -22.7], "400 °C": [-34.4, -50.6, -29.2, -47.0, -20.0]}}, "by_cell": {"cell 1": {"search": "The potential tried 71 windows and relaxed 9 hops among 24 sites, in 9,898 force calls. The path repeats after 11.3 Å. DFT was run at 1 of its 5 tops, and at 1 of rival paths.", "highest_top": {"energy_above_the_free_gas_eV": {"r²SCAN+rVV10": 2.67, "rev-vdW-DF2": 2.79, "PBE0-D3(BJ)": 2.52, "r²SCAN": 2.91}, "r²SCAN+rVV10": {"it_is": "a converged saddle", "zero-point_energy_above_the_free_gas's_eV": 0.03, "gas's_wavenumbers_per_cm": [210, 270], "nearest_contacts_Å": "Ar···H 2.05, Ar···H 2.12, Ar···H 2.17, Ar···H 2.28, Ar···H 2.58, Ar···H 2.66", "gas's_Bader_charge": -0.03, "from_its_centre_to_the_untouched_film's_nearest_atom_Å": 1.34, "film's_largest_move_Å": "H 1.17", "film's_strain_energy_eV": 1.24, "film's_bonds_changed": "none", "film's_atoms_within_4_Å_of_that_centre": "H 0.25 0.34 2.00; H -0.47 1.62 -1.29; H -1.75 0.57 1.15; H -0.70 -1.48 -1.58; H 2.56 -0.26 0.18; H -0.77 -1.99 1.59; C -0.59 1.34 -2.33; C 0.11 -2.22 -1.62; C 2.55 -1.32 -0.07; Si 1.84 -1.63 -1.86; N -2.52 1.15 1.46; C -0.10 -2.84 1.44; Si 0.33 1.47 2.87; Si 1.81 -2.54 1.22; H 2.48 1.93 -1.47; Si 0.01 -3.47 -0.26; Si 1.04 1.06 -3.17; N 2.06 -0.37 -3.01; H -0.64 2.35 -2.75; Si -2.40 1.07 -2.77; N 0.19 3.12 2.30; H 3.62 -1.61 -0.08; H 3.41 1.51 1.36"}}, "barrier_to_diffusion_eV": {"r²SCAN+rVV10": 2.57, "rev-vdW-DF2": 2.6, "PBE0-D3(BJ)": 2.41, "r²SCAN": 2.54}, "the_step_across_that_top_in_r²SCAN+rVV10": {"gas's_move_Å": 6.0, "film's_largest_move_Å": 0.4, "smallest_ring_found_that_the_gas_passes_through": "Si₉C₄N₅", "top_above_the_minima_on_its_two_sides,_at_the_relaxations'_settings_eV": [1.78, 2.58]}}, "cell 2": {"search": "The potential tried 72 windows and relaxed 14 hops among 20 sites, in 10,457 force calls. The path repeats after 11.2 Å. DFT was run at 1 of its 5 tops, and at 2 of rival paths.", "highest_top": {"energy_above_the_free_gas_eV": {"r²SCAN+rVV10": 4.81, "rev-vdW-DF2": 4.77, "PBE0-D3(BJ)": 4.58, "r²SCAN": 5.07}, "r²SCAN+rVV10": {"it_is": "a converged saddle", "zero-point_energy_above_the_free_gas's_eV": 0.04, "gas's_wavenumbers_per_cm": [270, 310], "nearest_contacts_Å": "Ar···H 1.98, Ar···Si 2.52, Ar···N 2.56, Ar···C 2.56, Ar···N 2.66, Ar···H 2.75", "gas's_Bader_charge": -0.06, "from_its_centre_to_the_untouched_film's_nearest_atom_Å": 1.29, "film's_largest_move_Å": "H 2.60", "film's_strain_energy_eV": 2.59, "film's_bonds_changed": "none", "film's_atoms_within_4_Å_of_that_centre": "H 1.21 -0.07 1.57; Si -2.39 -0.78 -0.08; N 0.38 0.30 -2.52; C -1.85 -0.55 1.69; N 1.89 1.75 -0.67; H -1.32 -1.50 1.88; C 2.30 -0.03 1.60; Si -0.67 -1.08 -2.59; N -2.16 -0.71 -1.85; Si 2.01 0.70 -2.08; Si 2.38 1.76 1.01; Si 2.89 -1.32 0.31; C 0.06 -2.58 -1.93; H -1.30 2.84 -1.03; H -1.39 2.83 1.14; Si -0.56 1.71 -2.92; C 3.00 -0.83 -1.65; H -2.88 -0.80 1.94; C -1.89 2.41 -1.86; N -3.60 0.42 -0.10; N 2.12 -2.91 0.52; Si -1.47 0.12 3.37; C 1.27 2.69 2.21; Si 1.03 -3.53 -0.70; C -2.79 -2.54 0.14; Si 1.39 3.30 -1.28; Si -0.59 3.02 2.36; H -0.83 -3.23 -1.99"}}, "barrier_to_diffusion_eV": {"r²SCAN+rVV10": 4.98, "rev-vdW-DF2": 5.07, "PBE0-D3(BJ)": 4.71, "r²SCAN": 4.98}, "the_step_across_that_top_in_r²SCAN+rVV10": {"gas's_move_Å": 3.9, "film's_largest_move_Å": 2.6, "smallest_ring_found_that_the_gas_passes_through": "Si₆C₃N₃", "top_above_the_minima_on_its_two_sides,_at_the_relaxations'_settings_eV": [1.93, 2.78]}}, "cell 3": {"search": "The potential tried 71 windows and relaxed 7 hops among 17 sites, in 7,963 force calls. The path repeats after 10.7 Å. DFT was run at 2 of its 5 tops, and at 0 of rival paths.", "highest_top": {"energy_above_the_free_gas_eV": {"r²SCAN+rVV10": 1.99, "rev-vdW-DF2": 2.1, "PBE0-D3(BJ)": 1.84, "r²SCAN": 2.23}, "r²SCAN+rVV10": {"it_is": "a converged saddle", "zero-point_energy_above_the_free_gas's_eV": 0.03, "gas's_wavenumbers_per_cm": [140, 290], "nearest_contacts_Å": "Ar···H 2.12, Ar···H 2.30, Ar···H 2.41, Ar···N 2.62, Ar···H 2.65, Ar···H 2.81", "gas's_Bader_charge": -0.04, "from_its_centre_to_the_untouched_film's_nearest_atom_Å": 1.57, "film's_largest_move_Å": "H 0.56", "film's_strain_energy_eV": 0.81, "film's_bonds_changed": "none", "film's_atoms_within_4_Å_of_that_centre": "H 1.37 -1.37 0.88; H 0.58 1.27 -1.83; H -1.71 -0.36 -1.66; N -1.51 2.14 -0.18; H -1.52 1.84 -1.15; H 1.04 -2.17 -1.45; Si 0.70 -2.65 0.93; Si -0.09 2.91 0.53; N -1.43 -0.92 -2.46; C 0.88 0.86 -2.79; H 1.70 0.15 -2.63; N -0.93 -2.54 1.60; H 1.25 1.71 2.38; C 0.29 2.23 2.25; Si -0.97 0.97 2.90; C 0.41 -3.03 -1.14; H 3.29 -1.14 -0.02; N -0.27 -0.51 3.52; Si -1.28 -2.63 -2.12; C -2.77 1.01 2.20; Si -3.01 2.02 0.68; Si -0.55 -0.02 -3.65; H 1.65 3.06 -1.41; H -3.19 0.02 2.04; C 1.00 3.75 -0.85; H -3.81 -1.02 0.57"}}, "barrier_to_diffusion_eV": {"r²SCAN+rVV10": 2.29, "rev-vdW-DF2": 2.38, "PBE0-D3(BJ)": 2.11, "r²SCAN": 2.29}, "the_step_across_that_top_in_r²SCAN+rVV10": {"gas's_move_Å": 5.9, "film's_largest_move_Å": 0.9, "smallest_ring_found_that_the_gas_passes_through": "Si₈C₄N₄", "top_above_the_minima_on_its_two_sides,_at_the_relaxations'_settings_eV": [2.3, 0.25]}}, "cell 4": {"search": "The potential tried 74 windows and relaxed 46 hops among 32 sites, in 23,203 force calls. The path repeats after 11.1 Å. DFT was run at 1 of its 7 tops, and at 4 of rival paths.", "highest_top": {"energy_above_the_free_gas_eV": {"r²SCAN+rVV10": 4.32, "rev-vdW-DF2": 4.39, "PBE0-D3(BJ)": 4.1, "r²SCAN": 4.54}, "r²SCAN+rVV10": {"it_is": "a converged saddle", "zero-point_energy_above_the_free_gas's_eV": 0.04, "gas's_wavenumbers_per_cm": [230, 350], "nearest_contacts_Å": "Ar···H 2.30, Ar···Si 2.30, Ar···H 2.42, Ar···C 2.47, Ar···N 2.60, Ar···C 2.76", "gas's_Bader_charge": -0.08, "from_its_centre_to_the_untouched_film's_nearest_atom_Å": 0.64, "film's_largest_move_Å": "Si 1.67", "film's_strain_energy_eV": 2.34, "part_of_that_which_stays_once_the_film_is_relaxed_without_the_gas_eV": 1.32, "film's_bonds_changed": {"broken": {"Si–C": 1}, "made": {"Si–H": 1}}, "film's_atoms_within_4_Å_of_that_centre": "H -1.62 -1.34 -0.92; Si 0.07 0.78 2.16; H 2.40 -0.13 -0.32; C 0.60 -0.78 -2.26; N -1.43 -0.18 2.17; C 0.59 2.39 1.26; H 1.21 -0.07 2.57; C -2.26 -1.91 -0.24; Si 2.34 -0.68 -1.71; Si -1.89 -1.78 1.56; Si 0.92 0.85 -2.85; N 0.71 2.42 -2.00; Si 1.54 2.85 -0.47; N -3.49 0.73 -0.84; H 1.31 2.82 1.97; Si -0.21 -2.08 -3.06; Si -0.93 3.50 1.43; H 3.63 1.45 -0.07; H 2.97 -1.87 1.75; N 2.61 0.60 -2.93; H -1.53 3.67 0.08"}}, "barrier_to_diffusion_eV": {"r²SCAN+rVV10": 4.58, "rev-vdW-DF2": 4.63, "PBE0-D3(BJ)": 4.35, "r²SCAN": 4.55}, "the_step_across_that_top_in_r²SCAN+rVV10": {"gas's_move_Å": 4.5, "film's_largest_move_Å": 1.2, "smallest_ring_found_that_the_gas_passes_through": "Si₆C₃N₃", "top_above_the_minima_on_its_two_sides,_at_the_relaxations'_settings_eV": [2.17, 2.65]}}, "cell 5": {"search": "The potential tried 72 windows and relaxed 12 hops among 21 sites, in 9,721 force calls. The path repeats after 11.3 Å. DFT was run at 1 of its 4 tops, and at 1 of rival paths.", "highest_top": {"energy_above_the_free_gas_eV": {"r²SCAN+rVV10": 0.82, "rev-vdW-DF2": 0.9, "PBE0-D3(BJ)": 0.78, "r²SCAN": 1.06}, "r²SCAN+rVV10": {"it_is": "a converged saddle", "zero-point_energy_above_the_free_gas's_eV": 0.02, "gas's_wavenumbers_per_cm": [70, 230], "nearest_contacts_Å": "Ar···H 2.24, Ar···H 2.54, Ar···N 2.70, Ar···H 2.80, Ar···H 2.86, Ar···C 2.94", "gas's_Bader_charge": -0.02, "from_its_centre_to_the_untouched_film's_nearest_atom_Å": 1.69, "film's_largest_move_Å": "H 0.75", "film's_strain_energy_eV": 0.48, "film's_bonds_changed": "none", "film's_atoms_within_4_Å_of_that_centre": "H 0.45 -0.22 2.18; H -1.57 0.47 -1.94; N -0.81 0.96 -2.39; H -1.52 -1.95 1.31; H 1.96 1.96 0.70; C 0.93 -1.11 2.56; N 1.57 -2.84 0.01; C -1.44 -2.89 0.75; Si 2.17 -2.03 1.47; Si -0.51 2.60 -2.05; N -2.72 -1.26 -1.70; H 1.41 0.26 -3.16; H -3.48 1.02 -0.65; H 3.36 -1.17 0.96; Si 0.03 0.28 -3.68; C 0.16 3.68 -0.62; Si 0.19 -3.73 0.55; H 1.59 -0.75 3.38; Si -2.42 -2.85 -0.88; Si 1.86 3.41 0.39"}}, "barrier_to_diffusion_eV": {"r²SCAN+rVV10": 1.0, "rev-vdW-DF2": 1.03, "PBE0-D3(BJ)": 0.94, "r²SCAN": 1.0}, "the_step_across_that_top_in_r²SCAN+rVV10": {"gas's_move_Å": 4.8, "film's_largest_move_Å": 0.2, "smallest_ring_found_that_the_gas_passes_through": "Si₁₀C₆N₄", "top_above_the_minima_on_its_two_sides,_at_the_relaxations'_settings_eV": [0.75, 0.85]}}}, "run_times": ["r²SCAN+rVV10 relaxation and vibrations of the free gas, in VASP (1 atoms): 98 s on 16 vCPUs (Intel Xeon).", "single points in r²SCAN+rVV10, then rev-vdW-DF2, then r²SCAN, then PBE0-D3(BJ), in VASP, 16 runs (1 to 133 atoms): 177 to 1,603 s each on 16 vCPUs (AMD EPYC, Intel Xeon).", "r²SCAN+rVV10 relaxation of the film alone, in VASP, 13 runs (132 atoms): 191 to 643 s each on 16 vCPUs (AMD EPYC, Intel Xeon).", "the search for sites and paths with the learned potential PET-MAD-S 1.6, 5 runs (133 atoms): 1,344 to 4,161 s each on 16 vCPUs (AMD EPYC, Intel Xeon).", "r²SCAN+rVV10 relaxation of the gas at a site, in VASP, 12 runs (133 atoms): 147 to 526 s each on 16 vCPUs (AMD EPYC, Intel Xeon).", "r²SCAN+rVV10 search for the saddle at a top, in VASP, 14 runs (133 atoms): 423 to 1,789 s each on 16 vCPUs (AMD EPYC, Intel Xeon).", "r²SCAN+rVV10 relaxations from both sides of the highest top, in VASP, 5 runs (133 atoms): 1,105 to 1,991 s each on 16 vCPUs (AMD EPYC, Intel Xeon).", "single points in r²SCAN+rVV10, in VASP, 10 runs (132 atoms): 189 to 449 s each on 16 vCPUs (AMD EPYC, Intel Xeon).", "r²SCAN+rVV10 vibrations of the gas in the held film, in VASP, 10 runs (133 atoms): 313 to 1,028 s each on 16 vCPUs (AMD EPYC, Intel Xeon)."]}